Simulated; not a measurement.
{"property": "migration barrier, by several methods", "host": "AlN", "host_structure": "wurtzite", "defect": "interstitial Li", "charge": 1, "unpaired_electrons": 0, "definition": "The highest point of the lowest path that was found on which the guest can travel without end in at least one direction, counted from the defect's lowest form (a form is a relaxed local minimum), at a fixed charge and spin. As for diffusion in equilibrium, the path needn't pass through that form, though a guest that starts there has to get out of it first. The guest may take a host atom's site while that atom stays beside it (within 3.3 Å for the lowest form, unless the path has a lower one, and about 4.7 Å on the way, or 0.3 Å more in the larger cell). It leaves out the energy to form the defect, and any trapping at others. That path is r²SCAN's, for travel along [0 0 1]. Only this charge was tried. It needn't be the stable one at a given Fermi level.", "in_every_method": "The structures are r²SCAN's, in fixed supercells on the host's r²SCAN lattice, and the other methods' values are at those. A method shares the doubts of those that it builds on. There is no zero-point, thermal or spin–orbit term, and the two functionals have no added dispersion term. The values are for supercells with no spin polarisation, and a state with opposite moments on two parts of the defect can be lower. A charged cell has a uniform background, and no correction, which would nearly cancel in a barrier.", "check_against_measurements": "Only the two functionals were set against measurements of anything like this defect. The search can miss a lower form or path, which no later method would mend, and a measured barrier can include trapping or be along a harder direction.", "methods": [{"method": "r²SCAN", "program": "dft", "how": "Plane-wave PAW DFT, on the host's r²SCAN lattice, with the supercell fixed and all atoms free. Forms were relaxed from many starts and joined by climbing-image elastic bands, in r²SCAN at 420 eV, in 96 sites with one mean-value k-point. The search then went on from its low forms and hops in 300 sites with the Γ point. In all it took 44 relaxations and 19 bands in r²SCAN. r²SCAN's barrier is from single points on the deciding structures, at 520 eV with one mean-value k-point. Those runs were made earlier, and aren't among the times below.", "known_error": "It missed 10 loosely measured barriers of interstitials, most in nitrides, by 0.43 eV on average (at worst 1.15 too low).", "barrier_eV": 1.44}, {"method": "HSE06", "program": "dft", "how": "r²SCAN's value, plus the change from r²SCAN to HSE06 in self-consistent single points, in 96 sites at 520 eV with one mean-value k-point.", "known_error": "With its own structures it did about as well as r²SCAN on those.", "barrier_eV": 1.42}, {"method": "RPA+ on r²SCAN's orbitals", "program": "dft", "how": "r²SCAN's value, plus the change from r²SCAN to exact exchange with random-phase correlation and a local short-range correction, evaluated once on r²SCAN's orbitals. That is for the whole cell of 96 sites at 500 eV, without the cores' correlation, at the one k-point (½, ½, 0).", "known_error": "It wasn't checked on this sort of defect, and was no nearer than r²SCAN to other guests' measured barriers. Another k-point moved its change by up to 0.24 eV in a test with a small gap, and by 0.03 or less in four others.", "barrier_eV": 1.45, "each_run_with_its_scf": ["6.2 minutes on 32 vCPUs, with 16 GiB", "7.2 minutes on 32 vCPUs, with 16 GiB"]}, {"method": "RPA+ on HSE06's orbitals", "program": "dft", "how": "HSE06's value, plus the change from HSE06 to exact exchange with random-phase correlation and a local short-range correction, evaluated once on HSE06's orbitals. That is for the whole cell of 96 sites at 500 eV, without the cores' correlation, at the one k-point (½, ½, 0).", "known_error": "It wasn't checked on this sort of defect, and was no nearer than r²SCAN to other guests' measured barriers. Other k-points moved its change by up to 0.05 eV in five hops in Si and Ge.", "barrier_eV": 1.45, "each_run_with_its_scf": ["10.2 minutes on 32 vCPUs, with 21 GiB", "8.7 minutes on 32 vCPUs, with 22 GiB"]}, {"method": "CCSD(T) embedded in RPA+", "program": "dft", "how": "The value in RPA+ on HSE06's orbitals, plus the change when coupled cluster with singles, doubles and perturbative triples replaces it for 50 electrons on and around 1 Li, 6 N and 6 Al, in the same cell and at the same k-point. It keeps about 8 to 11 virtual natural orbitals for each occupied one, with an MP2 correction for more. The rest of the crystal stays in RPA+.", "known_error": "It wasn't checked on this sort of defect, and was no nearer than r²SCAN to other guests' measured barriers. A larger region or more virtual orbitals moved it by up to 0.03 eV in five simple closed-shell hops.", "barrier_eV": 1.46, "each_run_with_its_scf_and_rpa": ["24.9 minutes on 32 vCPUs, with 37 GiB", "24.1 minutes on 32 vCPUs, with 37 GiB"]}], "warnings_in_those_runs": {"correlation_precision": "With these settings, the correlated method runs partly below double precision."}, "structures": {"about": "r²SCAN's places in the smaller cell, in Å, of the atoms near the change, at the minimum and then at the saddle, where like atoms are paired by nearness. The saddle needn't lie beside the minimum, so the arrows needn't show a single hop, and an atom's periodic image may be nearer to the guest than the place that is shown. A star marks CCSD(T)'s region.", "unit_cell_ang": [[3.107, 0.0, 0.0], [-1.553, 2.69, 0.0], [0.0, 0.0, 4.978]], "supercell_ang": [[0.0, 0.0, 9.957], [0.0, 10.762, 0.0], [-9.32, 5.381, 0.0]], "atoms": ["Li* 0.00 0.00 0.00 → 0.00 0.00 1.22", "N* 1.52 0.88 0.77 → 1.53 0.88 0.83", "N* -1.52 0.88 0.77 → -1.53 0.88 0.83", "N* 0.00 -1.76 0.77 → 0.00 -1.76 0.83", "Al* 0.00 1.86 1.44 → 0.00 2.02 1.42", "Al* 1.61 -0.93 1.44 → 1.74 -1.01 1.42", "Al* -1.61 -0.93 1.44 → -1.75 -1.01 1.42", "Al* 1.64 0.95 -1.18 → 1.55 0.90 -1.10", "Al* 0.00 -1.90 -1.18 → 0.00 -1.80 -1.10", "Al* -1.64 0.95 -1.18 → -1.56 0.90 -1.10", "N* 1.53 -0.88 -1.67 → 1.56 -0.90 -1.67", "N* 0.00 1.77 -1.67 → 0.00 1.80 -1.67", "N* -1.53 -0.88 -1.67 → -1.56 -0.90 -1.67", "N 0.00 1.80 3.32 → 0.00 1.81 3.28", "N 1.56 -0.90 3.31 → 1.57 -0.90 3.28", "N -1.56 -0.90 3.32 → -1.57 -0.90 3.28", "Al 1.56 0.90 3.90 → 1.56 0.90 3.88", "Al -1.56 0.90 3.90 → -1.56 0.90 3.88", "Al 0.00 -1.80 3.90 → 0.00 -1.80 3.88"]}, "run_times": ["r²SCAN single point, in the DFT code, 2 runs (97 atoms): 8 s each on 16 vCPUs (AMD EPYC).", "HSE06 single point, in the DFT code, 2 runs (97 atoms): 24 to 34 s each on 16 vCPUs (AMD EPYC).", "RPA+ single point on r²SCAN's orbitals, in the DFT code, 2 runs (97 atoms): 371 to 436 s each on 32 vCPUs (AMD EPYC).", "RPA+ single point on HSE06's orbitals, in the DFT code, 2 runs (97 atoms): 520 to 613 s each on 32 vCPUs (AMD EPYC).", "CCSD(T) within RPA+ single point on HSE06's orbitals, in the DFT code, 2 runs (97 atoms): 1,447 to 1,499 s each on 32 vCPUs (AMD EPYC)."]}